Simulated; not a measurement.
{"formula": "Rb3SbO4", "space_group": "I-42m", "property": "relaxed structure and formation energy", "method": {"name": "r²SCAN+rVV10", "program": "dft"}, "notes": ["A learned potential took the relaxation's first steps, and DFT finished it. No distortion of lower symmetry was looked for, except any that an order of spins or orbitals brings, so the crystal may be unstable against one.", "The values with spin–orbit coupling rest on a further run, with no atom moved. All the others leave it out.", "The hull is built from a list of measured and predicted phases of these elements, in the same method. Most of those were relaxed by a learned potential and then loosely by DFT, which in a few left the potential's cell as it was.", "A label such as Rb1 counts that element's sites, in the structure's order.", "The formation energy is relative to bcc Rb, rhombohedral Sb and O₂ molecules.", "The gap in r²SCAN+rVV10 is typically 20 to 30% too narrow, by our tests."], "values": {"formation_energy_eV_per_atom": -1.68, "energy_above_hull_meV_per_atom": 61, "cohesive_energy_eV_per_atom": 3.77, "band_gap_eV": 2.95, "gap_is_direct": false, "least_direct_gap_eV": 3.05, "density_g_per_cm3": 3.8, "volume_Å3_per_atom": 24.17, "magnetic_order": "none", "formation_energy_with_spin_orbit_eV_per_atom": -1.677, "band_gap_with_spin_orbit_eV": 2.95, "least_direct_gap_with_spin_orbit_eV": 3.05, "dimensions_of_bonding": 3, "is_polar": false, "nearest_neighbours_Å": {"Sb–O": 1.89, "Rb–O": 2.74}, "neighbours": {"Rb1": "4 O at 2.86 Å [RbO₄, with angles of 98 and 136°]", "Rb2": "4 O at 2.74 Å [RbO₄ tetrahedron, angles 105 to 112°]", "Sb": "4 O at 1.89 Å [SbO₄ tetrahedron]", "O": "1 Sb at 1.89 Å and 3 Rb (2 at 2.74 and 1 at 2.86 Å)"}, "lowest_mixture_of_other_formulas": [{"formula": "Rb5SbO5", "space_group": "C2/c", "share_of_atoms": 0.688, "formation_energy_eV_per_atom": -1.617, "structure_is_by_analogy": true}, {"formula": "RbSbO3", "space_group": "R-3", "share_of_atoms": 0.312, "formation_energy_eV_per_atom": -1.8, "structure_is_by_analogy": true}], "energy_above_that_mixture_meV_per_atom": -6}, "structure": {"cell": {"a": 5.95, "c": 10.925}, "sites": [["Rb", "2a", 0, 0, 0], ["Rb", "4d", 0, 0.5, 0.25], ["Sb", "2b", 0, 0, 0.5], ["O", "8i", 0.1845, 0.1845, 0.4019]], "relaxed_in": "r²SCAN+rVV10", "before_relaxation": {"source": "a calculated one, made by putting other elements into a structure from the Materials Project or the Crystallography Open Database and relaxing it with the learned potential PET-OMat", "space_group": "I-42m", "cell": {"a": 6.051, "c": 11.223}, "sites": [["Rb", "2a", 0, 0, 0], ["Rb", "4d", 0, 0.5, 0.25], ["Sb", "2b", 0, 0, 0.5], ["O", "8i", 0.1837, 0.1837, 0.4019]]}}, "notes_on_the_results": {"notes": ["The crystal lies 61 meV per atom above another structure of this formula, one from Alexandria in space group Pnma. That structure has a formation energy of −1.742 eV per atom and 21.1 Å³ per atom, and is listed with 32 atoms in its primitive cell. On its own mesh of k-points, that structure's gap is 3.4 eV in r²SCAN+rVV10.", "No moments survive from a start with parallel spins.", "The band gap is indirect, from the zone-boundary point k = (0, 0, 1) to Γ. The least direct gap lies at Γ. Here k is in the reciprocal axes of the conventional cell."], "on_the_method": {"known_error": "On compounds with a large volume per atom in our tests, it missed measured formation enthalpies by 0.06 eV per atom and volumes by 1.7% on average. Its competing phases and elements may have used any of our builds. Put on one zero, their energies agreed within 0.13 meV per atom in nine of ten, but about one magnetic run in fifty ended in another state."}}, "run_times": {"relaxation_and_ground_state": ["The learned potential PET-MAD, first guess at the structure, which DFT may not use (8 atoms): 12 s on 4 vCPUs (AMD EPYC).", "r²SCAN+rVV10 single point, 3 runs (8 atoms): from 5 s (32 k-points) to 13 s (200 k-points) on 4 vCPUs (Intel Xeon), summing to 31 s.", "r²SCAN+rVV10 relaxation (8 atoms, 75 k-points, 5 steps): 12 s on 4 vCPUs (Intel Xeon).", "r²SCAN+rVV10 single point with band energies, 3 runs (8 atoms, 75 k-points): from 8 s (bands at 11 k-points) to 14 s (bands at 49 k-points) on 4 vCPUs (Intel Xeon), summing to 31 s.", "r²SCAN+rVV10+SOC single point with band energies (8 atoms, 32 k-points, bands at 10 k-points): 11 s on 4 vCPUs (Intel Xeon).", "Together these used 6.5 vCPU-minutes."]}}